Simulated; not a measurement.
{"formula": "MgFePd4Ga2", "space_group": "P4/mmm", "property": "magnetic ground state among collinear orders", "method": {"name": "r²SCAN", "program": "dft", "known_error": "On metals of V to Ni other than oxides and halides in our tests, it told rightly whether a magnet has a net moment or is an antiferromagnet in 82 of 96, made strong magnets' net moments 14% too large on average, and gave moments to 13 of 22 that have no magnetic order. Its competing phases and elements may have used any of our builds. Put on one zero, their energies agreed within 0.13 meV per atom in nine of ten, but about one magnetic run in fifty ended in another state."}, "notes": ["The moments are spins alone, and a site's is that within a sphere whose radius is about 0.4 of its atom's shortest bond.", "r²SCAN puts the magnetic metals Cr, Fe and Co too low in energy beside many of their compounds, so one that has been made can seem unstable, most of all where that element is among its competing phases.", "Plain r²SCAN's moments in the antiferromagnetic metals that we tested were about right where the measured ones are large, but 1 to 2 μB too high where those are about 2 μB or less. Plain r²SCAN also gives moments, small or large, to many metals that have no magnetic order."], "caution": "Some of these results are doubtful; see the notes after them.", "structure": {"cell": {"a": 4.378, "c": 6.06}, "sites": [["Mg", "1a", 0, 0, 0], ["Fe", "1d", 0.5, 0.5, 0.5], ["Pd", "4i", 0, 0.5, 0.259], ["Ga", "1b", 0, 0, 0.5], ["Ga", "1c", 0.5, 0.5, 0]], "relaxed_in": "r²SCAN", "starting_structure": "a calculated one from the Open Quantum Materials Database"}, "values": {"magnetic_order": "antiferromagnetic", "kind_of_order_is_decided_in_this_method": true, "net_moment_μB_per_formula_unit": 0.0, "site_moments_μB": {"Fe": [3.29, -3.29], "Pd": [0.08, -0.08]}, "list_of_orders": [{"order": "the ground state's order (spins opposed in none of the Fe–Fe pairs at 4.38 Å and all at 6.06 Å)", "energy_meV_per_magnetic_atom": -21}, {"order": "parallel spins", "energy_meV_per_magnetic_atom": 0}, {"order": "spins opposed in half of the Fe–Fe pairs at 4.38 Å and all at 6.06 Å", "energy_meV_per_magnetic_atom": 21}, {"order": "spins opposed in all of the Fe–Fe pairs at 4.38 Å and all at 6.06 Å", "energy_meV_per_magnetic_atom": 40}]}, "ground_state": {"method": "r²SCAN", "program": "dft", "energy_above_hull_meV_per_atom": 56}, "notes_on_the_results": {"notes": ["By their coarse meshes of k-points, the list's energies can be several meV off.", "Spins are parallel out to 4.38 Å, and opposed in all of the Fe–Fe pairs at 6.06 Å and in none at 6.19 Å. The spins form alternating (001) layers, 6.1 Å apart.", "This is the lowest state found from seven collinear starts. The list's distances and energies, per Fe, are from rougher runs with fewer k-points, on the structure to which parallel spins first relaxed. With the full k-points, and relaxed only where that promised a gain, this state lies 7.0 meV per Fe below parallel spins. Relaxing this order promised next to no gain, so its structure is the one to which the parallel start relaxed. The list leaves out further states, from +51 up."]}}